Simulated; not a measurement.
{"formula": "Cu6ZnO8", "space_group": "Fm-3m", "property": "vacancy", "of": {"defect": "O vacancy", "charge": 0}, "method": {"name": "r²SCAN supercell, relaxed in a fixed cell", "program": "dft", "known_error": "In 25 pure metals the vacancy's energy was 0.3 eV from the measured one on average and up to 1.1 eV off, and O's in twelve oxides 0.8 eV and up to 1.9; no alloy or metallic compound was checked, and of magnetic compounds only two oxides, whose O vacancies were 0.3 and 0.9 eV too high."}, "notes": ["It is in a ferrimagnetic supercell of 90 atoms that repeats every 11.0 Å.", "In the compound the chemical potential of O is at most its element's, and wherever it is lower, the vacancy costs less by as much.", "The remaining notes are on the crystal's structure and ground state.", "Without a U, r²SCAN can turn an insulating oxide or halide with moments into a metal.", "r²SCAN can give a metal moments that are too large, or that the real one lacks, and can choose the wrong order."], "caution": "The crystal's structure or ground state is in some doubt; see the notes after the results.", "values": {"formation_energy_with_its_atom_put_in_its_element_eV": 2.01, "the_same_with_no_atom_moved_eV": 2.54, "element_as": "O₂ molecules", "change_of_net_moment_muB": -0.7}, "structure": {"cell": {"a": 9.012}, "sites": [["Cu", "24d", 0, 0.25, 0.25], ["Zn", "4a", 0, 0, 0], ["O", "32f", 0.1417, 0.1417, 0.1417]], "relaxed_in": "r²SCAN", "starting_structure": "a calculated one, made by putting other elements into a structure from the Materials Project or the Crystallography Open Database and relaxing it with the learned potential PET-OMat"}, "ground_state": {"method": "r²SCAN", "program": "dft", "energy_above_hull_meV_per_atom": 46, "magnetic_order": "ferrimagnetic", "kind_of_order_is_decided_in_this_method": false}, "notes_on_the_results": {"notes": ["A magnetic order or a slight distortion makes its O atoms unlike, and this is the cheapest that was calculated.", "Relaxing moves the nearest atoms: 3 Cu by 0.05 Å inwards on average; 1 Zn by 0.17 Å outwards.", "A learned potential (PET-OMat) gave DFT its first guesses, and found no other low minimum by pushing the atoms around this vacancy. Also relaxed: another O, 0.10 eV higher (its largest move is O's 0.22 Å).", "The remaining notes are on the crystal's structure and ground state.", "The magnetic order is undecided, since the lowest states are too close to rank with confidence.", "In its magnetic order, a distortion strains the crystal by up to 0.7% and shifts atoms by up to 0.03 Å, which is averaged out in the structure that is given."]}, "run_times": {"this_property": ["The learned potential PET-OMat, relaxations of a supercell with a vacancy (89 atoms, 2 defect positions): 62 s on 16 vCPUs (AMD EPYC).", "r²SCAN relaxation in a fixed cell, 3 runs (20 k-points, spin-polarised): from 6.0 min (89 atoms, 5 steps) to 12 min (90 atoms, 6 steps) on 16 vCPUs (Intel Xeon), summing to 26 min.", "r²SCAN single point, 5 runs (spin-polarised): from 56 s (15 atoms, 810 k-points) to 29 min (89 atoms, 135 k-points) on 16 vCPUs (Intel Xeon), summing to 58 min.", "r²SCAN single point (15 atoms, 120 k-points, spin-polarised): 42 s on 4 vCPUs (Intel Xeon).", "Together these used 23 vCPU-hours.", "Its runs, timed or not, include those on the perfect crystal, but not any shared ones behind its element's energy."]}}